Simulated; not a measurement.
{"formula": "Sr2V3O8", "space_group": "C2/m", "property": "band gap and magnetic moments under pressure", "method": {"name": "r²SCAN+U (U = 1 eV on V), from cells of slightly less and more volume with the shape and atoms relaxed, at 0 K", "program": "dft", "known_error": "In our tests of r²SCAN on nine mostly stiff crystals without moments, the gap's dE/d ln V was on average 1.0 eV from the measured one and its dE/dP 7 meV per GPa, though a soft crystal's error per GPa can be many times that, and those tests say nothing of a magnet's slopes."}, "notes": ["The remaining notes are on the crystal's structure and ground state.", "r²SCAN+U can choose the wrong magnetic order, or give one to a crystal that really has none.", "A U can give moments to a compound with one d electron that really has none, as it does the metal SrVO₃, and VO₂, whose ions really pair."], "caution": "The crystal's structure or ground state is in some doubt; see the notes after the results.", "values": {"gap_slope_with_pressure_meV_per_GPa": -15.7, "gap_slope_with_log_volume_eV": 1.86, "least_direct_gap_slope_with_log_volume_eV": 2.55, "log_moment_slope_with_log_volume": 0.34, "hydrostatic_bulk_modulus_GPa": 118}, "structure": {"cell": {"a": 11.706, "b": 6.298, "c": 4.934, "beta": 110.93}, "sites": [["Sr", "4i", 0.2774, 0, 0.8377], ["V", "2a", 0, 0, 0], ["V", "4h", 0, 0.2707, 0.5], ["O", "4i", 0.096, 0, 0.3867], ["O", "4i", 0.3999, 0, 0.5292], ["O", "8j", 0.0959, 0.2153, 0.8792]], "relaxed_in": "r²SCAN+U (U = 1 eV on V)", "starting_structure": "a guess, made by putting other elements into another crystal's structure, and relaxing or resizing it with learned potentials"}, "ground_state": {"method": "r²SCAN+U", "program": "dft", "energy_above_hull_meV_per_atom": 71, "band_gap_eV": 1.16, "magnetic_order": "ferromagnetic", "kind_of_order_is_decided_in_this_method": false}, "notes_on_the_results": {"notes": ["With 2% less and more volume (steps of 0.02 in ln V), and the shape and atoms relaxed, in the same magnetic order, the pressure changes by +2.49 and −2.25 GPa, which is a bulk modulus of 118 GPa. Each 1% of volume changes a by 0.42%, b by 0.41% and c by 0.22%, and the angles too.", "The r²SCAN+U gap changes by −40 meV when squeezed and by +35 meV when stretched, so dE/d ln V is 1.86 eV and dE/dP is −15.7 meV per GPa.", "The least direct gap changes by −50 meV when squeezed and by +52 meV when stretched, so its dE/d ln V is 2.55 eV and its dE/dP is −21.5 meV per GPa.", "The integral of the spin density's size, which is 0.27 μB per atom, changes by −0.67% when squeezed and by +0.70% when stretched, so d ln m/d ln V is 0.34. The net moment doesn't change.", "The remaining notes are on the crystal's structure and ground state.", "The magnetic order is undecided, since the lowest states are too close to rank with confidence.", "The gap depends on the order: in r²SCAN+U and on the same k-points, another state, with opposed spins and no net moment, has a gap that is 0.06 eV wider."]}, "run_times": {"this_property": ["r²SCAN+U relaxation in a fixed cell, 7 runs (13 atoms, 240 k-points, spin-polarised): from 16 s (1 step) to 49 s (5 steps) on 16 vCPUs (AMD EPYC), summing to 3.4 min.", "r²SCAN+U single point with band energies, 3 runs (13 atoms, 240 k-points, bands at 66 k-points, spin-polarised): 16 to 24 s each on 16 vCPUs (AMD EPYC), summing to 57 s.", "Together these used 70 vCPU-minutes."]}}